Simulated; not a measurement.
{"formula": "DyBi2O4Br", "space_group": "P4/mmm", "property": "relaxed structure and formation energy", "method": {"name": "r²SCAN", "program": "our DFT code", "known_error": "On compounds of trivalent lanthanides with 4f in the core in our tests, it missed measured volumes by 1.5% and five formation enthalpies by 0.1 eV per atom on average. Its competing phases and elements may have used any of our builds. Put on one zero, their energies agreed within 0.13 meV per atom in nine of ten, but about one magnetic run in fifty ended in another state."}, "notes": ["A learned potential took the relaxation's first steps, and DFT finished it. No distortion of lower symmetry was looked for, except any that an order of spins or orbitals brings, so the crystal may be unstable against one.", "The values with spin–orbit coupling rest on a further run, with no atom moved. All the others leave it out. In our tests on four compounds of Pb, formation energies lay 0.12 eV per atom below measured enthalpies on average without the coupling, and 0.03 below with it.", "The hull is built from a list of measured and predicted phases of these elements, in the same method. Most of those were relaxed by a learned potential and then loosely by DFT, which in a few left the potential's cell as it was.", "Our list of phases has no other structure of this formula, so none was compared.", "Dy is calculated as trivalent, with its 4f electrons held in the core, so their moment and levels are left out. Its PAW file is pslibrary's, regenerated with an added f projector that was set by agreement with VASP.", "Holding 4f in the core leaves false steps in formation energy from one lanthanide to the next. In our tests against measurement, and relative to La₂O₃, the sesquioxides in plain r²SCAN are bound too weakly by 0.4 eV for each Pr, 0.25 for Nd and 0.1 for Sm, and too strongly by up to 0.1 for Tb to Er and 0.2 for Tm. Gd's and Lu's, with 4f in the valence, are 0.15 and 0.2 too weak on that scale. The steps are smaller in alloys. The energy above the hull mostly cancels these steps. A frozen 4f shell overstates the lanthanides' contraction. In our r²SCAN tests against measured cells, insulators' volumes were typically 2% too large with Pr or Nd and 1 to 2% too small with Dy to Tm, against 0.5% too large with Y, La or Lu.", "The gap in r²SCAN is typically 20 to 30% too narrow, by our tests.", "With spin–orbit coupling a gap in r²SCAN is usually too narrow, so it needn't be nearer the real one than the gap without.", "Its values with spin–orbit coupling are our DFT code's without it, plus the changes that VASP finds in r²SCAN, since our DFT code can't add it with our PAW files that hold 4f electrons in the core."], "structure": {"cell": {"a": 3.876, "c": 9.256}, "sites": [["Dy", "1a", 0, 0, 0], ["Bi", "2h", 0.5, 0.5, 0.2677], ["O", "4i", 0, 0.5, 0.1485], ["Br", "1b", 0, 0, 0.5]], "relaxed_in": "r²SCAN", "before_relaxation": {"source": "a measured one from the Crystallography Open Database", "space_group": "P4/mmm", "cell": {"a": 3.875, "c": 9.15}, "sites": [["Dy", "1a", 0, 0, 0], ["Bi", "2h", 0.5, 0.5, 0.2723], ["O", "4i", 0, 0.5, 0.15], ["Br", "1b", 0, 0, 0.5]]}}, "values": {"formation_energy_eV_per_atom": -2.19, "energy_above_hull_meV_per_atom": 0, "band_gap_eV": 1.81, "gap_is_direct": false, "least_direct_gap_eV": 2.24, "density_g_per_cm3": 8.65, "volume_Å3_per_atom": 17.38, "magnetic_order_without_4f_moments": "none", "formation_energy_with_spin_orbit_eV_per_atom": -2.097, "band_gap_with_spin_orbit_eV": 1.63, "least_direct_gap_with_spin_orbit_eV": 2.07, "dimensions_of_bonding": 3, "is_polar": false, "nearest_neighbours_Å": {"Bi–O": 2.23, "Dy–O": 2.38, "Bi–Br": 3.48}, "neighbours": {"Dy": "8 O at 2.38 Å [DyO₈ cube]", "Bi": "4 O at 2.23 Å and 4 Br at 3.48 Å", "O": "2 Bi at 2.23 Å and 2 Dy at 2.38 Å", "Br": "8 Bi at 3.48 Å"}, "shortest_distances_of_other_pairs_Å": {"Dy–Bi": 3.69, "Dy–Dy": 3.88, "Bi–Bi": 3.88}, "lowest_mixture_of_other_formulas": [{"formula": "Bi4O5Br2", "space_group": "P2_1", "share_of_atoms": 0.688, "formation_energy_eV_per_atom": -1.297, "structure_is_from": "the Materials Project"}, {"formula": "Dy2O3", "space_group": "Ia-3", "share_of_atoms": 0.312, "formation_energy_eV_per_atom": -3.911, "structure_is_from": "the Materials Project"}], "energy_above_that_mixture_meV_per_atom": -76}, "measured": ["Measured at an unlisted temperature: a = 3.875 Å and c = 9.150 Å (Schmidt et al., Zeitschrift für anorganische und allgemeine Chemie 626, 125, 2000; COD 1526520). The relaxed volume is 1.2% larger. In the measured cell, the relaxed fractional coordinates put every atom within 0.05 Å of its measured place.", "Measured: volume 17.17 Å³/atom (diffraction)."], "notes_on_the_results": {"notes": ["Through its 8 O, Dy shares edges with 4 Dy and 8 Bi. Through its 4 O and 4 Br, Bi shares faces with 5 Bi, edges with 4 Dy and 4 Bi, and corners with 8 Bi.", "The formation energy is relative to hcp Dy (taken without spin, though weak 5d moments would lower that metal by about 20 meV per atom in r²SCAN with 4f frozen), rhombohedral Bi, O₂ molecules and solid Br₂.", "The relaxed crystal is itself among the listed phases, one from the Materials Project, and the Materials Project or the COD lists a sample in its space group.", "No moments survive from a start with parallel spins.", "The band gap is indirect, from R to Γ. The least direct gap lies at Γ.", "In VASP's r²SCAN, the gap with spin–orbit coupling is 1.62 eV, against 1.80 eV without it. Its band edges weren't searched for again with spin–orbit coupling, so its gap with that may be too wide."]}, "run_times": {"relaxation_and_ground_state": ["Our DFT code, r²SCAN single point (8 atoms, 72 k-points, spin-polarised): 8 s on 4 vCPUs (AMD EPYC).", "Our DFT code, r²SCAN relaxation, 2 runs (8 atoms): 8 s (72 k-points, 6 steps) and 10 s (256 k-points, 2 steps) on 4 vCPUs (AMD EPYC).", "Our DFT code, r²SCAN single point with band energies, 2 runs (8 atoms, 72 k-points): 6 s (bands at 14 k-points) and 9 s (bands at 63 k-points) on 4 vCPUs (AMD EPYC)."]}}